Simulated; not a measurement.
{"formula": "La3Ni2Pt7", "space_group": "R-3m", "property": "electric field gradients and quadrupole couplings", "method": {"name": "r²SCAN", "program": "our DFT code", "known_error": "These runs use our DFT code's usual PAW data, as the ground state did."}, "notes": ["The gradients are for atoms at rest. Vzz is the tensor's principal value of largest size. A coupling is the size of eQVzz/h, for the isotope's tabulated quadrupole moment Q (Stone, IAEA, INDC(NDS)-0833, 2021). A site's number counts its element's sites in the structure's order.", "Spin–orbit coupling is left out, which can move the gradients at and beside Pt. In our tests it moved some heavy elements' by next to nothing, and Bi's in Bi₂Se₃ by over half.", "The gradients are those of the magnetic state, whose order, uneven filling of the orbitals or slight distortion can give a site a gradient or an asymmetry that the structure's symmetry forbids. Where it makes a site's atoms differ, the largest is given. An NQR line leaves out the hyperfine field of that order, which would split it.", "The remaining notes are on the crystal's structure and ground state.", "r²SCAN can give a metal moments that are too large, or that the real one lacks, and can choose the wrong order."], "caution": "Some of these results are doubtful; see the notes after them.", "structure": {"cell": {"a": 5.446, "c": 25.883}, "sites": [["La", "3a", 0, 0, 0], ["La", "6c", 0, 0, 0.1388], ["Ni", "6c", 0, 0, 0.333], ["Pt", "3b", 0, 0, 0.5], ["Pt", "18h", 0.1656, 0.8344, 0.2551]], "relaxed_in": "r²SCAN", "starting_structure": "a calculated one from the Alexandria database"}, "values": {"sites": {"La1": {"Vzz_1e21_V_per_m2": 13.1, "asymmetry": 0.0, "isotope": "139La", "quadrupole_coupling_size_MHz": 65.1, "highest_NQR_line_MHz": 14.0}, "La2": {"Vzz_1e21_V_per_m2": 0.61, "asymmetry": 0.0, "isotope": "139La", "quadrupole_coupling_size_MHz": 3.03, "highest_NQR_line_MHz": 0.649}, "Ni": {"Vzz_1e21_V_per_m2": 1.5, "asymmetry": 0.0, "isotope": "61Ni", "quadrupole_coupling_size_MHz": 5.86, "highest_NQR_line_MHz": 2.93}, "Pt1": {"Vzz_1e21_V_per_m2": -27.1, "asymmetry": 0.0, "Vzz_axis": "along c"}, "Pt2": {"Vzz_1e21_V_per_m2": -25.0, "asymmetry": 0.28, "Vzz_axis": "at 46° to its shortest bond (to Ni)"}}}, "ground_state": {"method": "r²SCAN", "program": "our DFT code", "energy_above_hull_meV_per_atom": 18, "magnetic_order": "ferromagnetic", "kind_of_order_is_decided_in_this_method": false}, "notes_on_the_results": {"notes": ["By Löwdin's projections in our DFT code, Pt1's d orbitals hold 9.00 electrons, and dxy + dx²−y² − (dxz + dyz)/2 − dz² is +0.10, with z along the axis of Vzz; Pt2's d orbitals hold 8.97 electrons, and dxy + dx²−y² − (dxz + dyz)/2 − dz² is +0.10, with z along the axis of Vzz. These counts move charge from anions to cations, so they compare only between sites with like neighbours, and to about 0.03 electron. A positive imbalance makes Vzz more positive, but uneven p orbitals, which aren't counted, often outweigh it.", "The gradient at Pt1 and Pt2 is what is left of large parts that cancel.", "The gradient at Ni is less sure than the known error says. In our repeats of gradients over 0.3 × 10²¹ V/m² that passed our other checks, our DFT code's and VASP's sizes differed by over a quarter at 17 of 48 sites of Ni, against 4% of the sites of most other elements.", "At La1, La2 and Ni, a coarser mesh of k-points may change the gradient by up to a quarter, or by 0.04 × 10²¹ V/m² where it is small.", "We haven't compared a gradient at Pt1 and Pt2 with measurement, so the known error doesn't cover it.", "The remaining notes are on the crystal's structure and ground state.", "The magnetic order is undecided, since the lowest states are too close to rank with confidence."]}, "run_times": {"this_property": ["Our DFT code, r²SCAN single point with electric field gradients (12 atoms, 864 k-points, spin-polarised): 2.1 min on 16 vCPUs (Intel Xeon).", "Our DFT code, r²SCAN single point with electric field gradients on a coarser k-mesh as a check (12 atoms, 500 k-points, spin-polarised): 2.7 min on 4 vCPUs (Intel Xeon).", "Our DFT code, r²SCAN single point (12 atoms, 512 k-points, spin-polarised): 48 s on 16 vCPUs (AMD EPYC).", "Together these used 57 vCPU-minutes."]}}